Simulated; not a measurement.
{"formula": "Nb3Ir", "space_group": "Pm-3n", "property": "Raman spectrum", "method": {"name": "harmonic modes at Γ, from force constants by perturbation theory in r²SCAN", "program": "The DFT code, with our own scripts for the modes and their symmetries", "known_error": "In our tests on 8 metals, half of 23 measured Raman lines were met within 2.1%, but three were 13 to 15% off."}, "notes": ["The lines' areas aren't calculated.", "The k-points can move a metal's low modes far: in our tests a denser mesh raised one by half in one metal, and made a large imaginary one real in another.", "The values leave out spin–orbit coupling."], "caution": "Some of these results are doubtful; see the notes after them.", "values": {"lines_allowed_by_symmetry": 2, "strongest_line_cm-1": null, "strongest_line_percent_of_area": null, "strongest_line_efficiency_1e-9_per_cm_per_sr": null, "total_efficiency_1e-9_per_cm_per_sr": null, "lines": [{"frequency_cm-1": 203, "symmetry": "T2g", "kinetic_energy_and_motion": "Nb 100%"}, {"frequency_cm-1": 291, "symmetry": "Eg", "kinetic_energy_and_motion": "Nb 100%"}], "optical_modes_by_where_symmetry_allows_them": {"Raman": "Eg + T2g", "infrared": "2T1u", "neither Raman nor infrared": "A2g + T1g + 2T2u"}}, "structure": {"cell": {"a": 5.149}, "sites": [["Nb", "6c", 0.25, 0, 0.5], ["Ir", "2a", 0, 0, 0]], "relaxed_in": "r²SCAN", "starting_structure": "a measured one from the Crystallography Open Database"}, "ground_state": {"method": "r²SCAN", "program": "dft", "energy_above_hull_meV_per_atom": 0, "magnetic_order": "none"}, "notes_on_the_results": {"notes": ["In r²SCAN the crystal has no gap, so any laser would be in resonance.", "A separate calculation of its harmonic spectrum, by frozen waves, found no imaginary mode at its own wavevectors."]}, "run_times": {"this_property": ["r²SCAN DFPT Γ-point phonons with their ground state (8 atoms, 686 k-points): 3.5 min on 16 vCPUs (Intel Xeon)."]}}